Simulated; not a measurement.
{"step": "Ni(CH2CHCH2)* → Ni* + CH2CHCH2*", "face": "Ni(111)", "about": "Part of a network of reactions for the thermal atomic layer deposition of Ni on itself. The slab was cut from the crystal at rev-vdW-DF2's lattice (a = 3.497 Å), and is 6.1 Å thick, with its lowest 50% of atoms held. It's a magnet in rev-vdW-DF2, with up to 0.7 μB on an atom, and the learned potentials that proposed its structures take no spin. In rev-vdW-DF2's tests of this slab with Cl, CO and an adatom, a finer k-mesh than the energies' moved an energy of adsorption by up to 0.01 eV (0.8%), a wider cell (where the site was the same) by 0.007 eV (0.4%), and more held layers by 0.01 eV (0.6%), where the percentages are of those energies' mean size. r²SCAN+rVV10 makes the clean slab a stronger magnet than rev-vdW-DF2 does (0.81 μB an atom against 0.65), and can stand apart on it: counted from CH₄ and H₂, it puts a C atom 0.48 eV higher, against at most 0.13 on the pure metals without spin.", "method": "Plane-wave PAW DFT in our DFT code. rev-vdW-DF2 made the structures and vibrations, from starts that learned potentials proposed, and r²SCAN+rVV10, optB88-vdW and RPBE are single points on those structures. optB88-vdW is close kin to rev-vdW-DF2, so their agreement shows little, and RPBE has no dispersion, so it binds large fragments too weakly. A star marks what is adsorbed. Each fragment is alone in its cell on a clean face, where a film that grows is crowded and rough. Energies are electronic, with no zero-point energy unless they say so. The slab is Ni64, with its lowest 32 atoms held, in a cell of 0.85 nm² by 22.5 Å, with a dipole correction. Its k-mesh is 2×2 shifted for structures and 3×3 shifted for energies, which are extrapolated from a Gaussian smearing of 0.2 eV. Each energy had a search for lower electronic states. rev-vdW-DF2's also tested for a magnet, and the other methods have spin only where it found one. Wavenumbers are with the slab held still, so by the reduced mass the stretch of a bond to one of its atoms is too low, by up to about half where that atom is much the lighter. Reactants and products are each at their lowest found, and apart, from runs that aren't among those timed here. Atoms count as bonded within 1.22 times the sum of their covalent radii plus 0.1 Å, and hollows of different stacking aren't told apart.", "search": "The learned potential PET-MAD began 32 scans, and refined the lowest, which it also tried at 24 other places. Another learned potential climbed from 32 copies of the lowest tops. DFT tried 3 of the lowest paths, and a lower one may exist. Moves between sites and conformers are taken to be faster than the step. One calculator jumped between all these structures, which is the likely cause of any warning on its trajectory's energy.", "known_errors": ["Against 15 barriers of small molecules on Ru, Rh, Ir and NiAl, derived from measurements (three are those of functionals that match molecular beams, one of them RPBE), the mean absolute error was 0.41 eV (46% of the mean size) in rev-vdW-DF2, 0.50 (55%) in r²SCAN+rVV10, 0.35 (39%) in optB88-vdW and 0.16 (18%) in RPBE. On average rev-vdW-DF2 put the 7 from the gas 0.56 eV (77%) too low, the 5 splittings on the surface 0.29 eV (31%) too low and the 3 recombinations 0.28 eV (22%) too high. In rev-vdW-DF2, 29 differences between them of over 0.2 eV (0.87 on average) were 58% off, and 86% had the right sign. So rev-vdW-DF2 missed our pass mark (0.2 eV and 25%, with differences under 50% off and 85% right in sign). RPBE met it. Trends between faces are barely tested. No measured case had a halogen, a precursor or a large ligand, or was on Mo or a silicide.", "In all 26 whole reactions that were checked against tabulated enthalpies (of metal halides, carbonyls and RuO₄), all four methods put the way from the gaseous precursor to the film too far uphill, by a mean 1.6 to 1.9 eV a molecule (47% to 57% of the mean size). Their spread doesn't show this error, and how it's shared among the steps is unknown.", "A random 162 steps were searched again on PET-MAD alone, about three times as hard and from another seed. In rev-vdW-DF2 its top was over 0.1 eV lower (about 14% of a typical barrier) in 24, and that much higher in 11. Only 10 of the lower ones were converged saddles that lead to the products, and those were at most 0.5 eV lower.", "As a test of the program alone, VASP made r²SCAN+rVV10 single points on the same structures for 1099 steps of smaller fragments without spin. Its barriers differed from our DFT code's by a mean 0.004 eV (0.6% of their mean size), and by at most 0.03."], "outcome": "The top is a saddle that was converged on DFT's forces, with a negative curvature along its mode. DFT relaxations from its two sides gave the structures before and after it. Those could stop at 0.05 eV/Å, so either may be a shelf and no true minimum.", "top_above_the_reactants_eV": {"rev-vdW-DF2": 0.42, "r²SCAN+rVV10": 0.32, "optB88-vdW": 0.46, "RPBE": 0.9, "range": "0.58 eV, 110% of their mean size (0.14 eV without RPBE)"}, "reaction_energy_eV": {"rev-vdW-DF2": 0.11, "r²SCAN+rVV10": -0.05, "optB88-vdW": 0.26, "RPBE": 0.72, "range": "0.77 eV, 270% of their mean size (0.31 eV without RPBE)", "signs": "differ"}, "rates": {"about": "By transition-state theory, at kT/h over the highest in free energy of the top and the two sides, with no tunnelling, diffusion or count of equivalent paths. Where two fragments meet, a constant is per site, and is to be multiplied by both coverages. The adsorbate's atoms vibrate harmonically on a rigid slab, with imaginary modes and those under 50 cm⁻¹ raised to that, which understates the entropy of what is loosely bound.", "°C": [200, 300, 400], "forward": {"rev-vdW-DF2_zero_point_change_to_the_top_eV": -0.05, "rev-vdW-DF2_prefactor_over_the_top_at_300_°C_per_s": "5.7e+11", "log10_rate_constant_per_s": {"rev-vdW-DF2": [7.8, 8.5, 9.0], "r²SCAN+rVV10": [8.9, 9.4, 9.7], "optB88-vdW": [7.4, 8.2, 8.7], "RPBE": [2.7, 4.3, 5.4], "range": [6.2, 5.1, 4.3], "range_without_RPBE": [1.5, 1.2, 1.0]}}, "backward": {"rev-vdW-DF2_zero_point_change_to_the_top_eV": 0.04, "rev-vdW-DF2_prefactor_over_the_top_at_300_°C_per_s": "7.1e+12", "log10_rate_constant_per_s": {"rev-vdW-DF2": [9.1, 9.8, 10.3], "r²SCAN+rVV10": [8.5, 9.2, 9.8], "optB88-vdW": [10.3, 10.7, 11.1], "RPBE": [10.5, 10.9, 11.2], "range": [2.0, 1.7, 1.4], "range_without_RPBE": [1.8, 1.5, 1.3]}}}, "in_rev-vdW-DF2": {"apart": {"Ni(CH2CHCH2)*": "Ni to 3 Ni", "Ni*": "Ni to 3 Ni", "CH2CHCH2*": "C to 3 Ni (×2); C to 1 Ni"}, "along_the_path": {"before": {"eV_against_the_top_on_the_structures_mesh": -0.25, "parting_Ni1–C7_Å": 1.92, "bonded": "Ni to 4 Ni; C to 1 Ni (×2)"}, "top": {"eV_against_the_top_on_the_structures_mesh": 0.0, "parting_Ni1–C7_Å": 2.65, "bonded": "Ni to 3 Ni; C to 1 Ni (×3)"}, "after": {"eV_against_the_top_on_the_structures_mesh": -0.06, "parting_Ni1–C7_Å": 3.3, "bonded": "Ni to 3 Ni; C to 1 Ni (×3)"}}, "at_the_top": {"bonds_to_the_slab_Å": {"Ni1–Ni(s)": [2.25, 2.26, 2.35], "C2–Ni(s)": [1.97], "C5–Ni(s)": [2.23], "C7–Ni(s)": [2.0]}, "own_bonds_Å": {"C2–H3": 1.1, "C2–H4": 1.1, "C2–C5": 1.45, "C5–H6": 1.11, "C5–C7": 1.44, "C7–H8": 1.1, "C7–H9": 1.1}, "bader_charge_e": -0.16, "bader_charges_e": {"Ni1": 0.11, "C2": -0.12, "H3": 0.04, "H4": 0.03, "C5": -0.13, "H6": 0.03, "C7": -0.17, "H8": 0.02, "H9": 0.03}, "work_function_eV": {"clean": 5.33, "with_it": 4.31}, "d_band_centre_of_the_bonded_atoms_when_clean_eV": -1.46, "moment_of_the_cell_μB": {"clean": 41.45, "with_it": 41.19}, "largest_move_of_a_slab_atom_Å": 0.27, "wavenumbers_cm-1": "52i 77 81 103 124 220 261 374 382 467 661 684 838 892 922 931 954 1139 1174 1314 1411 1415 2806 2947 2977 3039 3054", "structure_Å": "Ni1 0.00 0.00 1.73; C2 -3.57 -3.39 2.09; H3 -4.53 -3.80 2.44; H4 -2.70 -3.90 2.51; C5 -3.50 -1.96 1.98; H6 -4.46 -1.41 2.04; C7 -2.31 -1.18 2.26; H8 -1.50 -1.73 2.76; H9 -2.49 -0.17 2.64; Ni(s) 1.43 0.83 0.05; Ni(s) 0.22 -1.37 -0.04; Ni(s) -1.09 0.89 -0.04; Ni(s) -3.51 -3.47 0.13; Ni(s) -2.24 -1.27 0.26"}}, "run_times": ["a search for a fragment's poses with the learned potential PET-MAD (73 atoms): 407 s on 16 vCPUs (AMD EPYC).", "a search for a step's saddles with the learned potential PET-MAD (73 atoms): 608 s on 16 vCPUs (AMD EPYC).", "rev-vdW-DF2 search for a saddle and its ends in our DFT code, with the learned potential PET-MAD choosing the steps (73 atoms): 1,363 s on 16 vCPUs (Intel Xeon).", "rev-vdW-DF2 relaxation of a slab in our DFT code (64 atoms): 78 s on 16 vCPUs (AMD EPYC).", "rev-vdW-DF2 single point on a slab in our DFT code, with a search for lower electronic states, 3 runs (64 to 73 atoms): 145 to 203 s each on 16 vCPUs (AMD EPYC, Intel Xeon).", "r²SCAN+rVV10 single point on a slab in our DFT code, with a search for lower electronic states, 2 runs (64 to 73 atoms): 468 to 550 s each on 16 vCPUs (AMD EPYC, Intel Xeon).", "optB88-vdW single point on a slab in our DFT code, with a search for lower electronic states, 2 runs (64 to 73 atoms): 158 to 178 s each on 16 vCPUs (AMD EPYC).", "RPBE single point on a slab in our DFT code, with a search for lower electronic states, 2 runs (64 to 73 atoms): 185 to 316 s each on 16 vCPUs (AMD EPYC, Intel Xeon).", "searches for saddles and their ends with a learned potential, and not DFT (73 atoms): 19 s on one shared H100.", "rev-vdW-DF2 force constants of an adsorbate by finite differences in our DFT code, 2 runs (73 atoms): 611 to 638 s each on 16 vCPUs (AMD EPYC)."]}